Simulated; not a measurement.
{"formula": "Y2Ag2Te3S", "space_group": "Cm", "property": "effective masses", "method": {"name": "r²SCAN+rVV10 without spin–orbit coupling or phonons, as the bare bands' conductivity masses, averaged over each edge's carriers at 300 K", "program": "The DFT code and BoltzTraP2 26.3.1", "known_error": "In our tests against HSE06 with spin–orbit coupling, r²SCAN's mean masses were 8% off for the electrons of 12 semiconductors and 13% off for the holes of nine, which were mostly too light."}, "notes": ["A carrier's mass is the harmonic mean over directions.", "The distance to the next band is the least at one k-point, among the states within 0.1 eV of the edge.", "Spin–orbit coupling on its heavy atoms can change the masses markedly.", "The remaining notes are on the crystal's structure and ground state.", "r²SCAN+rVV10 puts Cu's and Ag's filled d levels too high, so such a compound's gap is typically 0.6 to 1.1 eV too narrow, and can close."], "structure": {"cell": {"a": 9.536, "b": 10.269, "c": 4.445, "beta": 91.05}, "sites": [["Ag", "4b", 0, 0.2465, 0], ["Y", "2a", 0.2502, 0, 0.17], ["Y", "2a", 0.7044, 0, 0.7435], ["Te", "2a", 0.9336, 0, 0.251], ["Te", "4b", 0.2469, 0.2061, 0.6768], ["S", "2a", 0.5349, 0, 0.227]], "relaxed_in": "r²SCAN+rVV10", "starting_structure": "a calculated one from the Open Quantum Materials Database"}, "values": {"electron_mass_mₑ": 0.62, "electron_masses_by_direction_mₑ": {"normal to the ab plane": 0.3, "along b": 0.74, "along a": 4.9}, "electron_density_of_states_mass_mₑ": 1.1, "effective_density_of_conduction_states_at_300_K_per_cm3": 3.1e+19, "conduction_bottom_at": "Γ", "distance_to_the_next_conduction_band_eV": 0.46, "hole_mass_mₑ": 0.42, "hole_masses_by_direction_mₑ": {"along b": 0.34, "along c": 0.4, "along a": 0.55}, "hole_density_of_states_mass_mₑ": 0.4, "effective_density_of_valence_states_at_300_K_per_cm3": 6.4e+18, "valence_top_at": "Γ", "distance_to_the_next_valence_band_eV": 0.56}, "ground_state": {"method": "r²SCAN+rVV10", "program": "dft", "energy_above_hull_meV_per_atom": 49, "magnetic_order": "none"}, "run_times": {"this_property": ["r²SCAN+rVV10 single point with band energies, 5 runs (8 atoms, 120 k-points): from 12 s (bands at 76 k-points) to 51 s (bands at 264 k-points) on 16 vCPUs, summing to 2.8 min.", "BoltzTraP2, band interpolation and Boltzmann transport (8 atoms, 3 bands, 601 irreducible k-points): 5 s on 4 vCPUs (AMD EPYC).", "Together these used 44 vCPU-minutes."]}}